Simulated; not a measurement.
{"formula": "LaFe8Si5", "space_group": "I4/mcm", "property": "relaxed structure and formation energy", "method": {"name": "r²SCAN", "program": "dft", "known_error": "On magnetic metals in our tests, it missed measured formation enthalpies by 0.08 eV per atom and volumes by 2% on average. Its competing phases and elements may have used any of our builds. Put on one zero, their energies agreed within 0.13 meV per atom in nine of ten, but about one magnetic run in fifty ended in another state."}, "notes": ["A learned potential took the relaxation's first steps, and DFT finished it. No distortion of lower symmetry was looked for, except any that an order of spins or orbitals brings, so the crystal may be unstable against one.", "The hull is built from a list of measured and predicted phases of these elements, in the same method. Most of those were relaxed by a learned potential and then loosely by DFT, which in a few left the potential's cell as it was.", "In our tests the cohesive energies of 22 transition metals missed by 0.4 eV per atom on average, and a compound carries its elements' errors in proportion.", "The states at the Fermi level are averaged over about 0.1 eV.", "A label such as Fe1 counts that element's sites, in the structure's order.", "The formation energy is relative to double hcp La, ferromagnetic bcc Fe and diamond Si.", "r²SCAN puts the magnetic metals Cr, Fe and Co too low in energy beside many of their compounds, so one that has been made can seem unstable, most of all where that element is among its competing phases. In our tests, the formation energies of CoSb, Co₂P, Zr₂Co, HfCo₂, FeGe, FeSi and Cr₃Si lay about 0.1 to 0.2 eV per atom above measured ones, but those of Pt's alloys with Cr or Fe (CrPt₃, FePt, FePt₃ and Fe₃Pt) lay about as far below.", "r²SCAN can give a metal moments that are too large, or that the real one lacks, and can choose the wrong order."], "structure": {"cell": {"a": 8.034, "c": 11.635}, "sites": [["La", "4a", 0, 0, 0.25], ["Fe", "16k", 0.0631, 0.2053, 0], ["Fe", "16l", 0.1105, 0.6105, 0.3246], ["Si", "4d", 0, 0.5, 0], ["Si", "16l", 0.1839, 0.6839, 0.1236]], "relaxed_in": "r²SCAN", "before_relaxation": {"source": "a calculated one from the Materials Project", "space_group": "I4/mcm", "cell": {"a": 7.901, "c": 11.521}, "sites": [["La", "4a", 0, 0, 0.25], ["Fe", "16k", 0.06, 0.2025, 0], ["Fe", "16l", 0.1133, 0.6133, 0.3254], ["Si", "4d", 0, 0.5, 0], ["Si", "16l", 0.1823, 0.6823, 0.1281]]}}, "values": {"formation_energy_eV_per_atom": -0.324, "energy_above_hull_meV_per_atom": 13, "cohesive_energy_eV_per_atom": 4.94, "band_gap_eV": 0.0, "states_at_fermi_level_per_eV_per_atom": 0.53, "unenhanced_sommerfeld_coefficient_mJ_per_K2_per_mol_of_atoms": 1.24, "density_g_per_cm3": 6.42, "volume_Å3_per_atom": 13.41, "magnetic_order": "ferromagnetic", "kind_of_order_is_decided_in_this_method": true, "net_moment_μB_per_formula_unit": 18.62, "dimensions_of_bonding": 3, "is_polar": false, "nearest_neighbours_Å": {"Fe–Si": 2.4, "La–Si": 3.29}, "neighbours": {"La": "8 Si at 3.29 Å and 16 Fe (8 at 3.37 and 8 at 3.38 Å)", "Fe1": "5 Si (1 at 2.42, 2 at 2.50 and 2 at 2.61 Å), 5 Fe (2 at 2.44, 2 at 2.55 and 1 at 2.63 Å) and 2 La at 3.38 Å", "Fe2": "5 Si at 2.40 to 2.51 Å, 5 Fe (2 at 2.48, 1 at 2.51 and 2 at 2.55 Å) and 2 La at 3.37 Å", "Si1": "8 Fe (4 at 2.40 and 4 at 2.42 Å) and 4 Si at 2.54 Å [icosahedron]", "Si2": "8 Fe at 2.41 to 2.61 Å, 1 Si at 2.54 Å and 2 La at 3.29 Å [1 more Si at 2.88 Å]"}, "lowest_mixture_of_other_formulas": [{"formula": "LaFe3Si2", "space_group": "P6_3/mmc", "share_of_atoms": 0.429, "formation_energy_eV_per_atom": -0.456, "structure_is_from": "Alexandria"}, {"formula": "Fe3Si", "space_group": "Pm-3n", "share_of_atoms": 0.286, "formation_energy_eV_per_atom": -0.217, "structure_is_from": "our own calculations"}, {"formula": "FeSi", "space_group": "P2_13", "share_of_atoms": 0.286, "formation_energy_eV_per_atom": -0.276, "structure_is_from": "the Materials Project"}], "energy_above_that_mixture_meV_per_atom": 13}, "notes_on_the_results": {"notes": ["The Fe₃Si in the mixture lies 15 meV per atom below a measured form, which is in space group Fm-3m (COD 9015475).", "No other structure of this formula was found to lie lower."]}, "run_times": {"relaxation_and_ground_state": ["The learned potential PET-OMat, first guess at the structure, which DFT may not use (28 atoms): 9 s on 4 vCPUs (AMD EPYC).", "r²SCAN single point, 2 runs (28 atoms): 20 s (3×3×3 k-mesh, spin-polarised) and 27 s (5×5×5 k-mesh, light settings) on 4 vCPUs (Intel Xeon).", "r²SCAN single point, 29 runs (spin-polarised): from 13 s (28 atoms, 5×5×5 k-mesh, light settings) to 2.3 min (56 atoms, 64 k-points, light settings) on 16 vCPUs, summing to 19 min.", "r²SCAN relaxation, 7 runs (spin-polarised): from 21 s (28 atoms, 5×5×5 k-mesh, 7 steps) to 10 min (56 atoms, 64 k-points, 9 steps) on 16 vCPUs, summing to 15 min.", "r²SCAN single point with band energies (28 atoms, 6×6×6 k-mesh, bands at 59 k-points, spin-polarised): 48 s on 16 vCPUs (Intel Xeon).", "Together these used 9.2 vCPU-hours."]}}